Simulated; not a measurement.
{"formula": "BaAu2SnSi", "space_group": "P4/nmm", "property": "orbital make-up of the electronic states", "method": {"name": "r²SCAN, with Löwdin's projections of the states", "program": "our DFT code", "known_error": "In our tests on 61 crystals, our DFT code and VASP agreed within 0.05 eV on a centre and 1 point on a share nine times in ten, but another choice of orbitals often changes a share by 10 to 60% of itself, and typically moves a centre by 0.1 eV, or by 0.3 for an early metal's d and 0.7 for a metal's p."}, "notes": ["Our DFT code projects the states on free atoms' orbitals, made orthogonal by Löwdin's method, and our own script averages over energy, so counts and shares are approximate.", "A shell's centre is the mean energy of the middle 80% of its filled states, over all its element's atoms, and its marks are the means around their 10% and 90% points. Its count includes its share of the bonds, so a formally empty shell has one too.", "Energies are from the Fermi level, and states are counted down to −12 eV, or −17 for Ba 5p, Sn 5s, Sn 5p and Si 3p. A shell may have gaps between its marks, so its centre is a mean and needn't be a level. Weight in a distant band can pull a mark far out, and the centre too.", "Densities of states are of both spins, and are converged to about 5%, except beside narrow peaks and in dips. Those at the Fermi level are averaged over about 0.1 eV, so beside a steep edge they take in its tail.", "The rest of the states lies in shells that aren't named, such as most elements' outer s, or in no orbital, as between the atoms. Most metals' empty p shells aren't projected on, so their neighbours' counts and shares take in part of that weight.", "The empty d shell of Ba is projected on for the shares, and not for the counts.", "The d shell of Ba is wide enough to take in part of the neighbours' states, so its weight at the Fermi level can be too high.", "These states are calculated without spin–orbit coupling, which would split Au 5d, Ba 5p and Sn 5p."], "structure": {"origin_choice": 2, "cell": {"a": 4.624, "c": 11.034}, "sites": [["Ba", "2c", 0.25, 0.25, 0.2342], ["Au", "2a", 0.75, 0.25, 0], ["Au", "2c", 0.25, 0.25, 0.661], ["Sn", "2b", 0.75, 0.25, 0.5], ["Si", "2c", 0.25, 0.25, 0.8864]], "relaxed_in": "r²SCAN", "starting_structure": "a calculated one from the Open Quantum Materials Database"}, "values": {"filled_shells": {"Ba 5p": {"electrons_per_atom": 6.0, "centre_eV": -13.41, "lower_mark_eV": -13.6, "upper_mark_eV": -12.3}, "Au 5d": {"electrons_per_atom": 9.6, "centre_eV": -4.99, "lower_mark_eV": -6.1, "upper_mark_eV": -3.6}, "Sn 5s": {"electrons_per_atom": 1.6, "centre_eV": -7.11, "lower_mark_eV": -9.8, "upper_mark_eV": -2.3}, "Sn 5p": {"electrons_per_atom": 2.9, "centre_eV": -3.0, "lower_mark_eV": -7.5, "upper_mark_eV": -0.5}, "Si 3p": {"electrons_per_atom": 3.3, "centre_eV": -3.15, "lower_mark_eV": -6.4, "upper_mark_eV": -0.4}}, "states_at_the_fermi_level_per_eV_per_atom": 0.39, "mean_states_per_eV_per_atom_in_ranges_from_the_fermi_level": {"−1.5 to 0 eV": 0.48, "−0.3 to 0 eV": 0.44, "0 to 0.3 eV": 0.39, "0 to 1.5 eV": 0.31}, "shares_at_the_fermi_level_percent": {"Si 3p": 28, "Sn 5p": 21, "Ba 5d": 20, "Au 5d": 12, "Sn 5s": 4, "the rest": 14}, "states_at_the_fermi_level_per_eV_per_atom_of_its_element": {"Ba 5d": 0.39, "Au 5d": 0.11, "Sn 5s": 0.084, "Sn 5p": 0.41, "Si 3p": 0.54}}, "ground_state": {"method": "r²SCAN", "program": "our DFT code", "energy_above_hull_meV_per_atom": 21, "magnetic_order": "none"}, "notes_on_the_results": {"notes": ["Within 1.5 eV of the Fermi level the density of states, per eV and atom and averaged over about 0.1 eV, is highest (0.56) at −0.85 eV. It stays above half of that from −2.93 to +0.88 eV, which reaches beyond those 1.5 eV. Within 1.5 eV of the Fermi level it is lowest (0.15) at +1.05 eV."]}, "run_times": {"this_property": ["Our DFT code, r²SCAN single point with density of states, 2 runs (10 atoms, 256 k-points, 1,176-point k-mesh for the density of states): 13 to 21 s each on 16 vCPUs (AMD EPYC).", "Of these, the runs added for the analysis of the shells (methods run: r²SCAN) used 5.6 vCPU-minutes.", "Of these, the runs added for the analysis of the Fermi level (methods run: r²SCAN) used 3.5 vCPU-minutes.", "A calculation may also rest on runs that weren't added for it."]}}